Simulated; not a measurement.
{"formula": "C20H12N2O8", "space_group": "P-1", "property": "effective masses", "method": {"name": "r²SCAN+rVV10 without spin–orbit coupling or phonons, as the bare bands' conductivity masses, averaged over each edge's carriers at 300 K", "program": "The DFT code and BoltzTraP2 26.3.1"}, "notes": ["A carrier's mass is the harmonic mean over directions.", "The distance to the next band is the least at one k-point, among the states within 0.1 eV of the edge.", "A density-of-states mass gives the effective density of states at 300 K, and can lie under the conductivity mass where a band isn't parabolic.", "Values are capped at 50 mₑ. A heavier mass is only rough, and the interpolation's noise can make it far too light.", "Coordinates of k are in the reciprocal axes of the conventional cell."], "caution": "Some of these results are doubtful; see the notes after them.", "values": {"electron_mass_mₑ": 6.7, "electron_masses_by_direction_mₑ": {"at 7° from a": 4.0, "at 13° from c": 5.3, "normal to the ac plane": "over 50"}, "electron_density_of_states_mass_mₑ": 5.4, "effective_density_of_conduction_states_at_300_K_per_cm3": 3.2e+20, "conduction_bottom_at": "zone-boundary point k = (0.5, 0, 0.5)", "distance_to_the_next_conduction_band_eV": 1.45, "hole_mass_mₑ": 16, "hole_masses_by_direction_mₑ": {"at 13° from the normal to the ab plane": 7.3, "at 11° from [1−10]": 21, "at 29° from a": "over 50"}, "hole_density_of_states_mass_mₑ": 15, "effective_density_of_valence_states_at_300_K_per_cm3": 1.4e+21, "valence_top_at": "zone-boundary point k = (0.5, 0, 0.5)", "distance_to_the_next_valence_band_eV": 0.28}, "structure": {"cell": {"a": 3.637, "b": 9.936, "c": 12.37, "alpha": 67.54, "beta": 83.63, "gamma": 84.48}, "sites": [["C", "2i", 0.0184, 0.2378, 0.2673], ["C", "2i", 0.0351, 0.6615, 0.3217], ["C", "2i", 0.0471, 0.025, 0.448], ["C", "2i", 0.1078, 0.7325, 0.1909], ["C", "2i", 0.1129, 0.3028, 0.1491], ["C", "2i", 0.1418, 0.092, 0.3265], ["C", "2i", 0.2762, 0.5383, 0.3192], ["C", "2i", 0.3582, 0.6037, 0.1944], ["C", "2i", 0.3534, 0.0165, 0.2631], ["C", "2i", 0.4365, 0.088, 0.1442], ["H", "2i", 0.0283, 0.4147, 0.0987], ["H", "2i", 0.1494, 0.702, 0.6864], ["H", "2i", 0.2712, 0.3842, 0.4787], ["H", "2i", 0.397, 0.9628, 0.9096], ["H", "2i", 0.3882, 0.2889, 0.0018], ["H", "2i", 0.4568, 0.9045, 0.3067], ["O", "2i", 0.006, 0.8453, 0.1131], ["O", "2i", 0.1554, 0.3013, 0.6031], ["O", "2i", 0.3968, 0.4142, 0.3945], ["O", "2i", 0.4434, 0.4303, 0.8813], ["N", "2i", 0.3168, 0.2277, 0.0914]], "relaxed_in": "r²SCAN+rVV10", "starting_structure": "a measured one from the Crystallography Open Database"}, "ground_state": {"method": "r²SCAN+rVV10", "program": "dft", "energy_above_hull_meV_per_atom": 343, "magnetic_order": "none"}, "notes_on_the_results": {"notes": ["Electrons, whose edge lies at the zone-boundary point k = (0.5, 0, 0.5): 4.02 mₑ at 7° from a, 5.32 at 13° from c and 130 normal to the ac plane, with a harmonic mean of 6.74. Their density-of-states mass, with all bands and valleys, is 5.44 mₑ. At the edge's own wavevector, the next band lies 1.57 eV higher. Among the states within 0.1 eV of the edge, that vertical distance falls to about 1.45 eV.", "Holes, whose edge lies at the zone-boundary point k = (0.5, 0, 0.5): 7.27 mₑ at 13° from the normal to the ab plane, 20.7 at 11° from [1−10] and 280 at 29° from a, with a harmonic mean of 15.9. Their density-of-states mass, with all bands and valleys, is 14.7 mₑ. At the edge's own wavevector, the next band lies 0.44 eV lower. Among the states within 0.1 eV of the edge, that vertical distance falls to about 0.28 eV.", "The gap of these bands, 1.03 eV, is well under HSE06's with spin–orbit coupling, 2.13, so their edges may be other states than the real ones, or have other shapes.", "The remaining notes are on the crystal's structure and ground state.", "Its volume ends 6% smaller than in the measured structure from which it began. The calculation leaves out thermal and zero-point expansion.", "In our tests on crystals of molecules, so narrow a gap in r²SCAN+rVV10 was typically 25 to 40% narrower than HSE06's, which may itself be too narrow."], "on_the_method": {"known_error": "We have no test on crystals of molecules or on bands as narrow as its electrons' and holes', whose masses depend strongly on the functional, and whose real carriers often hop as small polarons."}}, "run_times": {"this_property": ["r²SCAN+rVV10 single point with band energies, 4 runs (42 atoms, 32 k-points): from 15 s (bands at 74 k-points) to 43 s (bands at 320 k-points) on 16 vCPUs (AMD EPYC), summing to 2.1 min.", "BoltzTraP2, band interpolation and Boltzmann transport (42 atoms, 4 bands, 323 irreducible k-points): 3 s on 4 vCPUs (AMD EPYC).", "Together these used 34 vCPU-minutes."]}}